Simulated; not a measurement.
{"formula": "Tl4HgCl4", "space_group": "I4/m", "property": "relaxed structure and formation energy", "method": {"name": "r²SCAN+rVV10", "program": "our DFT code"}, "notes": ["A learned potential took the relaxation's first steps, and DFT finished it. No distortion of lower symmetry was looked for, except any that an order of spins or orbitals brings, so the crystal may be unstable against one.", "The values with spin–orbit coupling rest on a further run, with no atom moved. All the others leave it out. In our tests on six compounds, our DFT code and VASP differed by 0.01 eV per atom on average in the coupling's effect on the formation energy.", "The hull is built from a list of measured and predicted phases of these elements, in the same method. Most of those were relaxed by a learned potential and then loosely by DFT, which in a few left the potential's cell as it was.", "Without spin–orbit coupling, which lowers free atoms of Tl, Pb, Bi and Po, the cohesive energy is too high.", "The formation energy is relative to hcp Tl, solid Hg and Cl₂ molecules.", "Our list of phases has no other structure of this formula, so none was compared.", "Without spin–orbit coupling, the gap in r²SCAN+rVV10 of a halide of Tl or Pb is typically about 10% too narrow.", "With spin–orbit coupling a gap in r²SCAN+rVV10 is usually too narrow, so it needn't be nearer the real one than the gap without."], "structure": {"cell": {"a": 9.983, "c": 6.253}, "sites": [["Tl", "8h", 0.1117, 0.3079, 0], ["Hg", "2a", 0, 0, 0], ["Cl", "8h", 0.1905, 0.5952, 0]], "relaxed_in": "r²SCAN+rVV10", "before_relaxation": {"source": "a calculated one from the Alexandria database", "space_group": "I4/m", "cell": {"a": 10.432, "c": 6.409}, "sites": [["Tl", "8h", 0.1172, 0.3185, 0], ["Hg", "2a", 0, 0, 0], ["Cl", "8h", 0.1769, 0.6026, 0]]}}, "values": {"formation_energy_eV_per_atom": -0.964, "energy_above_hull_meV_per_atom": 116, "cohesive_energy_eV_per_atom": 2.68, "band_gap_eV": 2.25, "gap_is_direct": false, "least_direct_gap_eV": 2.31, "density_g_per_cm3": 6.18, "volume_Å3_per_atom": 34.62, "magnetic_order": "none", "formation_energy_with_spin_orbit_eV_per_atom": -0.882, "band_gap_with_spin_orbit_eV": 1.97, "least_direct_gap_with_spin_orbit_eV": 2.15, "dimensions_of_bonding": 3, "is_polar": false, "nearest_neighbours_Å": {"Tl–Cl": 2.97, "Tl–Hg": 3.27}, "neighbours": {"Tl": "5 Cl at 2.97 to 3.17 Å and 1 Hg at 3.27 Å", "Hg": "4 Tl at 3.27 Å [square]", "Cl": "5 Tl at 2.97 to 3.17 Å"}, "lowest_mixture_of_other_formulas": [{"formula": "TlCl", "space_group": "Pm-3m", "share_of_atoms": 0.889, "formation_energy_eV_per_atom": -1.214, "structure_is_from": "the Materials Project"}, {"formula": "Hg", "share_of_atoms": 0.111}], "energy_above_that_mixture_meV_per_atom": 116}, "notes_on_the_results": {"notes": ["Through its 5 Cl, Tl shares edges with 7 Tl, and corners with 6 Tl (Tl–Cl–Tl 94 to 174°). That count leaves out Hg.", "No moments survive from a start with parallel spins.", "The band gap is indirect, from the zone-boundary point k = (0.5, 0.5, 0.5) to a point near k = (0.26, 0.36, 0.5). At their nearest, the two edges' k-points lie 0.18 Å⁻¹ apart. The least direct gap lies at the zone-boundary point k = (0.5, 0.5, 0.5). Here k is in the reciprocal axes of the conventional cell."], "on_the_method": {"known_error": "On compounds with a large volume per atom in our tests, it missed measured formation enthalpies by 0.06 eV per atom and volumes by 1.7% on average. Its competing phases and elements may have used any of our builds. Put on one zero, their energies agreed within 0.13 meV per atom in nine of ten, but about one magnetic run in fifty ended in another state."}}, "run_times": {"relaxation_and_ground_state": ["The learned potential PET-MAD, first guess at the structure, which DFT may not use (9 atoms): 11 s on 4 vCPUs (AMD EPYC).", "Our DFT code, r²SCAN+rVV10 single point, 2 runs (9 atoms): 7 s (24 k-points) and 13 s (32 k-points, spin-polarised) on 4 vCPUs (Intel Xeon).", "Our DFT code, r²SCAN+rVV10 relaxation (9 atoms, 32 k-points, 7 steps): 19 s on 4 vCPUs (Intel Xeon).", "Our DFT code, r²SCAN+rVV10 relaxation (9 atoms, 160 k-points, 3 steps): 9 s on 16 vCPUs (Intel Xeon).", "Our DFT code, r²SCAN+rVV10 single point with band energies, 4 runs (9 atoms, 32 k-points): from 13 s (bands at 20 k-points) to 19 s (bands at 47 k-points) on 4 vCPUs (Intel Xeon), summing to 65 s.", "Our DFT code, r²SCAN+rVV10+SOC single point with band energies, 2 runs (9 atoms, 24 k-points): 9 s (with a search for the band edges over many further k-points) and 16 s (bands at 12 k-points) on 16 vCPUs (Intel Xeon).", "Together these used 17 vCPU-minutes."]}}